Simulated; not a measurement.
{"formula": "BaPtTeO6", "space_group": "P312", "property": "Seebeck coefficient against doping and temperature", "of": {"carriers": "electrons"}, "method": {"name": "Boltzmann equation at a constant relaxation time, on r²SCAN's bands with spin–orbit coupling", "program": "The DFT code and BoltzTraP2 26.3.1", "known_error": "In our only tests with gaps over 1 eV in r²SCAN, on three oxides and TiCoSb, whose gaps reach 2.2 eV, it fell short of all 14 measured coefficients, typically by a third."}, "notes": ["BoltzTraP2 interpolated the bands from 69 k-points that symmetry leaves distinct, and misses further points near the edges by about 1 meV.", "Each mass is that of one parabolic band with as many electrons and the same conductivity or Seebeck coefficient.", "The values without an axis are for grains of all orientations side by side.", "While one sign of carrier conducts, the coefficient depends on how the relaxation time changes with energy, and not on its length. The second set of values has scattering in proportion to the density of states, which in doped crystals missed measurements by more, nearly always falling short, and sometimes had the wrong sign.", "Doping only moves the Fermi level in the static crystal's bands, which is crude at 10²¹ per cm³. Phonon drag and polarons are left out, and whether the crystal can be so doped or so heated isn't calculated.", "The remaining notes are on the crystal's structure and ground state.", "In our tests on compounds of Rh, Ir, Pd, Pt or Au with oxygen or a halogen, the gap in r²SCAN was typically 30 to 50% narrower than HSE06's, which may itself be too wide.", "With spin–orbit coupling a gap in r²SCAN is usually too narrow, so it needn't be nearer the real one than the gap without."], "caution": "Some of these results are doubtful; see the notes after them.", "values": {"net_doping_per_cm3": [1e+18, 1e+19, 1e+20, 1e+21], "seebeck_coefficient_microvolt_per_K": {"300 K": [-578, -381, -203, -101], "600 K": [-715, -517, -325, -158], "900 K": [-772, -574, -377, -189]}, "seebeck_coefficient_with_scattering_by_density_of_states_microvolt_per_K": {"300 K": [-493, -297, -116, -17], "600 K": [-609, -411, -219, -73], "900 K": [-685, -487, -292, -123]}, "seebeck_coefficient_by_axis_microvolt_per_K": {"a": {"300 K": [-582, -386, -208, -104], "600 K": [-720, -522, -329, -159], "900 K": [-774, -576, -379, -189]}, "c": {"300 K": [-533, -336, -147, -10], "600 K": [-642, -445, -252, -112], "900 K": [-729, -531, -337, -174]}}, "conductivity_over_relaxation_time_1e18_per_ohm_m_s": {"300 K": [0.017, 0.17, 1.5, 11], "600 K": [0.012, 0.12, 1.2, 9.8], "900 K": [0.0095, 0.095, 0.93, 8.4]}, "conductivity_over_relaxation_time_by_axis_1e18_per_ohm_m_s": {"a": {"300 K": [0.022, 0.22, 2.1, 16], "600 K": [0.017, 0.17, 1.6, 14], "900 K": [0.014, 0.14, 1.3, 12]}, "c": {"300 K": [0.0051, 0.05, 0.42, 1.1], "600 K": [0.0022, 0.022, 0.2, 1.0], "900 K": [0.0013, 0.013, 0.12, 0.91]}}, "fermi_level_above_the_conduction_band_bottom_eV": {"300 K": [-0.11, -0.04, 0.02, 0.13], "600 K": [-0.29, -0.17, -0.05, 0.1], "900 K": [-0.5, -0.32, -0.14, 0.06]}, "conductivity_mass_in_electron_masses": {"300 K": [1.7, 1.7, 1.8, 2.5], "600 K": [2.3, 2.4, 2.4, 2.9], "900 K": [3.0, 3.0, 3.0, 3.4]}, "seebeck_mass_in_electron_masses": {"300 K": [1.9, 1.9, 2.1, 3.6], "600 K": [2.8, 2.8, 2.9, 3.3], "900 K": [2.9, 2.9, 2.9, 2.9]}, "highest_power_factor_over_relaxation_time_1e10_W_per_m_K2_s": {"300 K": 11, "600 K": 24, "900 K": 30}, "doping_at_that_power_factor_per_cm3": {"300 K": 1e+21, "600 K": 1e+21, "900 K": 1e+21}, "seebeck_coefficient_at_that_power_factor_microvolt_per_K": {"300 K": -101, "600 K": -158, "900 K": -189}, "gap_of_these_bands_eV": 2.47}, "structure": {"cell": {"a": 5.255, "c": 5.831}, "sites": [["Ba", "1a", 0, 0, 0], ["Pt", "1d", "1/3", "2/3", 0.5], ["Te", "1f", "2/3", "1/3", 0.5], ["O", "6l", 0.3773, 0.01, 0.6865]], "relaxed_in": "r²SCAN", "starting_structure": "a calculated one, made by putting other elements into a structure from the Materials Project or the Crystallography Open Database and relaxing it with the learned potential PET-OMat"}, "ground_state": {"method": "r²SCAN", "program": "dft", "energy_above_hull_meV_per_atom": 0, "magnetic_order": "none"}, "notes_on_the_results": {"notes": ["The bands have a gap of 2.47 eV, against a gap of 2.62 eV without spin–orbit coupling.", "Within 0.3 eV of their bottom, the conduction bands have minima at a point near k = (0.33, 0.33, 0.05) (2 valleys, in one spin–orbit branch) and at a point near k = (0.33, 0.33, 0.05) (2 valleys, in one spin–orbit branch, 0.11 eV higher). Here k is in the reciprocal axes of the conventional cell. Valleys with a barrier of under 15 meV between them count as one. Where the coupling parts the spins, a valley that is named for a point may lie beside it.", "The highest power factor is sought among the dopings of 10¹⁷ to 10²¹ per cm³ that give the coefficient the carriers' own sign, and leave the Fermi level within 0.5 eV of the gap. At 300, 600 and 900 K it is still rising at one of those limits."]}, "run_times": {"this_property": ["r²SCAN+SOC single point with band energies, 2 runs (9 atoms, 81 k-points): 12 s (bands at 44 k-points) and 16 s (bands at 53 k-points) on 16 vCPUs (AMD EPYC).", "BoltzTraP2, band interpolation and Boltzmann transport (9 atoms, 12 bands, 69 irreducible k-points): 7 s on 4 vCPUs (Intel Xeon).", "BoltzTraP2, band interpolation and search for valleys (9 atoms, 12 bands, 69 irreducible k-points): 2 s on 4 vCPUs (Intel Xeon).", "Together these used 8.1 vCPU-minutes."]}}